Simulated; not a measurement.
{"formula": "Rb3U2PuTe6", "space_group": "C2/m", "property": "magnetic ground state among collinear orders", "method": {"name": "r²SCAN+rVV10", "program": "dft", "known_error": "On compounds of Ce, Yb and the actinides in our tests, it told rightly whether a magnet has a net moment or is an antiferromagnet in 29 of 41, and gave moments to 30 of 43 that have no magnetic order. Its competing phases and elements may have used any of our builds. Put on one zero, their energies agreed within 0.13 meV per atom in nine of ten, but about one magnetic run in fifty ended in another state."}, "notes": ["The moments are spins alone, and a site's is that within a sphere whose radius is about 0.4 of its atom's shortest bond.", "A label such as Te1 counts that element's sites, in the structure's order.", "A partly filled 5f shell has several states in r²SCAN, and a calculation can end in one that is up to 0.1 eV per atom above the lowest, with another gap and another ranking of the magnetic orders.", "The moments on uranium and plutonium are the spins alone, without the orbital moment, which opposes the spin and is usually as large or larger. The real moments on uranium and plutonium, and their order, may be quite different, or they may vanish. With five 5f electrons plutonium's real moment is about 1 μB at most, and with six it is zero, so a larger spin here doesn't mean a larger real moment.", "Spin–orbit coupling, which is left out, splits the 5f bands of uranium and plutonium, and may change the band gap markedly."], "caution": "Some of these results are doubtful; see the notes after them.", "values": {"magnetic_order": "antiferromagnetic", "kind_of_order_is_decided_in_this_method": true, "net_moment_μB_per_formula_unit": 0.0, "site_moments_μB": {"U": [2.73, -2.73], "Pu": [5.11, -5.11], "Te1": [0.05, -0.05, 0.02, -0.02], "Te2": [0.06, -0.06, 0.02, -0.02]}}, "structure": {"cell": {"a": 8.012, "b": 13.758, "c": 8.839, "beta": 107.32}, "sites": [["Rb", "2a", 0, 0, 0], ["Rb", "4g", 0, 0.334, 0], ["U", "4h", 0, 0.167, 0.5], ["Pu", "2d", 0, 0.5, 0.5], ["Te", "4i", 0.2337, 0, 0.706], ["Te", "8j", 0.2361, 0.3335, 0.7069]], "relaxed_in": "r²SCAN+rVV10", "starting_structure": "a calculated one from the Alexandria database"}, "ground_state": {"method": "r²SCAN+rVV10", "program": "dft", "energy_above_hull_meV_per_atom": 0}, "notes_on_the_results": {"notes": ["By their coarse meshes of k-points, the list's energies can be several meV off.", "Spins are parallel out to 4.60 Å, and opposed in half of the U–U pairs at 4.61 Å and in half of the Pu–U pairs at 4.62 Å.", "This is the lowest state found from 12 collinear starts. The list's distances and energies, per U or Pu atom, are from rougher runs with fewer k-points, on the structure relaxed from parallel spins. With the two compared states relaxed and with the full k-points, this state lies 5.1 meV per U or Pu atom below parallel spins. The list leaves out further states, from +2.0 up.", "A further run with spin–orbit coupling didn't finish.", "In r²SCAN+rVV10, a gap as narrow as this crystal's is often half the real one, or less."]}}